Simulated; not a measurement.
{"material": "amorphous SiO₂/largely crystalline HfO₂ with an oxide layer of 50% Hg and 50% Sc", "family": "dipole layers between amorphous silica and largely crystalline hafnia", "design": {"dopant": "Sc", "codopant": "Hg", "share": 50}, "added_cations_1e14_per_cm2": {"Hg": 3.63, "Sc": 3.63}, "method": "Learned potentials made this structure. NEP89 quenched the two films, and PET-MAD relaxed them, and then, with every mass set to 25 u, melted the middle of the stack at 5000 K, held it at 3200 K for 4.5 ps, cooled it to 1400 K in 9 ps and then to 100 K, and relaxed it. r²SCAN at 500 eV (PAW, Γ point, dipole correction) then relaxed it for up to 12 steps, towards 0.12 eV/Å. Atoms tagged 0 stayed where the potentials put them, and those tagged 2 moved as one body. The undoped stacks' and crystalline oxides' values were calculated beforehand in the DFT code, with the same PAW files. A threshold shift is the vacuum step of a blank, which is the same stack with a layer of HfO₂, less this stack's.", "check_against_measurements": "This method missed its check: for six elements, differences between mean shifts were 0.32 V off, where 0.25 was allowed and predicting no change gives 0.44. That supports a large change's direction, and not its size. The other quantities are unchecked. No measured shift was compared for Hg. Measured with Sc alone, in other stacks: −0.05 V for a whole film of its oxide, with fixed charge taken out (Adachi et al., ECS Transactions 11(4), 157, 2007).", "limits": "There is no silicon channel, gate metal or fixed charge, and the layer was put at the interface by hand. The potentials have no explicit long-range electrostatics. PET-MAD's energies favour large dipoles more than r²SCAN's do, so it probably exaggerates differences between layers. The slab's free faces can set its gap. The melt's height is fixed by an assumed volume for each oxide, which the added thickness mostly repeats.", "note": "This is one small glass. Its step scatters from glass to glass by 0.6 to 1.2 V, depending on the layer, so only the mean of many is a prediction. A state's shares are as the DFT code divides it among the atoms, and another division would give other shares.", "zero_of_the_shifts": "The blank only adds HfO₂ to HfO₂, which should shift nothing, yet its vacuum step lies 0.26 ± 0.05 V from that of the stack with no layer, for an unknown cause. So the zero of these shifts is unsure by about that much, and those from the blank were mostly more negative than the measured ones.", "r2SCAN": {"vacuum_step_hafnia_less_silica_eV": -2.2, "slab_gap_eV": 3.704, "highest_filled_state_shares": {"Si": 0.0, "O": 0.94, "Hf": 0.04, "Hg": 0.01, "Sc": 0.01}, "lowest_empty_state_shares": {"Si": 0.01, "O": 0.48, "Hf": 0.29, "Hg": 0.18, "Sc": 0.03}, "threshold_shift_V": 0.405, "largest_force_left_eV_per_angstrom": 0.097, "dopants": {"Hg": {"effective_coordination_number": 2.0, "oxygen_bond_angstrom": 1.996, "share_of_its_oxygens_on_Si": 0.75, "share_of_its_oxygens_on_Hf": 0.25}, "Sc": {"effective_coordination_number": 4.87, "oxygen_bond_angstrom": 2.073, "share_of_its_oxygens_on_Si": 0.16, "share_of_its_oxygens_on_Hf": 0.89}}, "Si_O_Si_bridges": 42, "oxygens_on_one_Si": 12, "O_O_bonds": 0}, "structure_from_the_learned_potentials": {"cell_angstrom": [10.5, 10.5, 29.0], "elements": "Si O O Si O O Si O O O O O O O O O O O Si Si O Si O O O O Si Si O O Si O O Si Si O Si O Si Si O O O O Si Si O O O O O O O Si Si O O O Si Si Si O O Si O O O Si O O O Si O O O O Hf O O O O Hf O O O O Hf O O O O O O Hf O Hf O O Hf O O O O Hf Hf Hf Hf Hf O Hf Hf Hf Hf O Hf Hf Hf O Hf O O O O Hf O Hf O O O O O O O O O O Hf O O Hf O Hf O O O O Hg Sc O Sc Hg O O Hg Sc O O O O Hg O Sc", "tags": "001001101000110110010000100110111011001001111000011011011100100101110101111211211112112222121222212212221121211121221122111221112212122211222112111111111111111111", "positions_angstrom": [[9.808, 4.388, 6.144], [6.827, 3.411, 7.938], [10.426, 8.383, 10.975], [0.954, 9.727, 6.592], [6.502, 7.398, 5.596], [4.954, 6.788, 10.006], [2.935, 4.452, 9.251], [2.878, 5.903, 8.5], [8.424, 7.354, 9.943], [0.759, 0.532, 5.606], [5.803, 4.938, 6.148], [9.678, 7.114, 7.6], [4.864, 9.848, 16.746], [6.906, 6.435, 11.938], [9.866, 4.404, 7.759], [3.115, 8.447, 9.33], [3.837, 3.266, 12.993], [4.779, 7.23, 7.433], [6.358, 0.833, 6.58], [2.958, 2.056, 13.646], [8.28, 4.0, 5.75], [10.03, 7.358, 6.036], [0.396, 3.266, 5.652], [7.738, 0.859, 7.478], [6.042, 1.947, 9.973], [0.888, 8.255, 5.91], [6.811, 3.658, 6.342], [10.258, 9.979, 10.802], [3.435, 9.747, 11.613], [4.859, 0.7, 7.296], [0.008, 4.375, 9.224], [4.584, 5.686, 12.393], [9.974, 1.325, 14.77], [3.263, 0.778, 7.73], [5.832, 3.381, 9.253], [2.899, 4.556, 10.87], [3.914, 7.117, 8.776], [10.159, 9.804, 7.614], [9.163, 0.335, 13.738], [6.037, 6.415, 6.791], [4.265, 3.652, 8.757], [2.085, 5.21, 13.336], [8.117, 4.358, 13.276], [1.51, 3.777, 8.943], [5.635, 5.875, 11.149], [0.844, 1.93, 6.457], [7.196, 6.24, 7.95], [6.655, 10.052, 5.599], [10.175, 5.834, 5.47], [5.14, 8.909, 13.358], [0.103, 5.857, 9.943], [2.39, 1.992, 7.02], [1.239, 10.338, 10.286], [3.745, 9.721, 13.209], [7.415, 8.677, 5.993], [1.737, 1.623, 12.692], [9.709, 3.407, 10.248], [3.362, 0.643, 9.335], [9.21, 0.554, 8.126], [8.287, 7.394, 8.368], [3.314, 4.694, 12.429], [6.299, 2.237, 5.735], [8.869, 8.301, 5.349], [2.798, 9.845, 10.151], [10.222, 1.77, 7.656], [9.421, 6.382, 12.276], [3.923, 0.753, 13.758], [8.021, 5.944, 13.007], [7.6, 8.695, 7.635], [9.181, 0.184, 9.745], [2.43, 9.941, 7.26], [9.752, 6.936, 10.805], [10.484, 6.85, 15.158], [7.555, 9.233, 17.174], [5.658, 9.9, 19.198], [6.258, 8.989, 23.64], [6.607, 4.996, 17.177], [10.304, 8.944, 16.904], [2.76, 8.992, 23.642], [8.164, 6.505, 17.194], [3.79, 8.074, 18.377], [9.132, 9.993, 18.21], [2.471, 2.483, 19.929], [4.504, 6.586, 21.638], [1.122, 3.292, 17.825], [2.093, 0.715, 17.498], [4.503, 2.589, 23.214], [9.756, 6.55, 23.599], [1.006, 9.311, 21.829], [2.756, 3.737, 23.651], [7.754, 6.731, 14.405], [6.254, 1.296, 23.585], [4.838, 4.493, 18.114], [2.757, 10.426, 22.108], [0.999, 1.341, 21.629], [6.258, 10.427, 22.112], [4.502, 1.336, 21.628], [9.868, 5.347, 20.094], [9.758, 10.431, 22.115], [9.758, 8.994, 23.646], [7.853, 4.383, 18.666], [4.507, 9.309, 21.823], [8.007, 1.34, 21.632], [4.508, 7.843, 23.218], [0.976, 1.326, 19.307], [0.854, 2.104, 16.277], [1.004, 2.589, 23.219], [3.415, 6.133, 18.106], [6.251, 3.737, 23.642], [8.837, 7.828, 15.693], [8.364, 6.386, 19.256], [1.16, 5.314, 15.086], [8.009, 7.843, 23.219], [8.848, 9.432, 14.438], [6.255, 5.177, 22.118], [2.755, 5.178, 22.124], [3.656, 10.215, 18.311], [7.807, 1.126, 18.662], [1.007, 7.845, 23.224], [9.754, 1.298, 23.589], [2.498, 5.709, 16.436], [2.234, 9.899, 19.845], [6.196, 3.151, 20.336], [9.756, 5.18, 22.125], [8.01, 6.589, 21.637], [0.914, 8.158, 19.907], [10.084, 2.73, 19.907], [2.99, 4.97, 19.884], [8.007, 4.063, 21.832], [8.01, 9.312, 21.826], [1.523, 6.725, 18.811], [2.757, 6.55, 23.595], [10.098, 10.356, 19.989], [2.752, 1.295, 23.58], [1.006, 4.064, 21.837], [6.26, 6.547, 23.589], [8.067, 2.709, 19.808], [9.505, 8.07, 19.309], [4.502, 4.06, 21.826], [8.005, 2.591, 23.219], [9.754, 3.74, 23.651], [4.347, 3.173, 19.614], [6.425, 6.709, 19.252], [1.002, 6.592, 21.641], [7.111, 3.536, 16.002], [10.143, 1.076, 17.608], [1.309, 9.149, 15.534], [8.535, 3.119, 14.692], [5.309, 6.595, 16.656], [6.198, 0.593, 17.58], [5.163, 7.688, 14.925], [4.626, 1.606, 18.356], [6.11, 4.509, 10.4], [0.51, 2.616, 11.529], [5.849, 8.22, 18.065], [10.363, 3.822, 15.427], [2.587, 8.925, 14.034], [7.876, 1.382, 13.486], [2.405, 2.533, 15.095], [6.942, 1.716, 11.71], [9.826, 0.107, 12.249], [1.024, 4.275, 19.512]]}, "structure_after_r2SCAN": {"cell_angstrom": [10.5, 10.5, 29.0], "elements": "Si O O Si O O Si O O O O O O O O O O O Si Si O Si O O O O Si Si O O Si O O Si Si O Si O Si Si O O O O Si Si O O O O O O O Si Si O O O Si Si Si O O Si O O O Si O O O Si O O O O Hf O O O O Hf O O O O Hf O O O O O O Hf O Hf O O Hf O O O O Hf Hf Hf Hf Hf O Hf Hf Hf Hf O Hf Hf Hf O Hf O O O O Hf O Hf O O O O O O O O O O Hf O O Hf O Hf O O O O Hg Sc O Sc Hg O O Hg Sc O O O O Hg O Sc", "tags": "001001101000110110010000100110111011001001111000011011011100100101110101111211211112112222121222212212221121211121221122111221112212122211222112111111111111111111", "positions_angstrom": [[9.808, 4.388, 6.144], [6.827, 3.411, 7.938], [10.508, 8.345, 10.887], [0.954, 9.727, 6.592], [6.502, 7.398, 5.596], [4.958, 6.792, 10.0], [2.936, 4.448, 9.223], [2.878, 5.903, 8.5], [8.452, 7.348, 9.938], [0.759, 0.532, 5.606], [5.803, 4.938, 6.148], [9.678, 7.114, 7.6], [5.07, 9.777, 16.538], [6.953, 6.425, 11.89], [9.866, 4.404, 7.759], [3.112, 8.445, 9.275], [3.975, 3.211, 12.852], [4.779, 7.23, 7.433], [6.358, 0.833, 6.58], [3.128, 1.974, 13.487], [8.28, 4.0, 5.75], [10.03, 7.358, 6.036], [0.396, 3.266, 5.652], [7.738, 0.859, 7.478], [6.002, 1.938, 9.956], [0.888, 8.255, 5.91], [6.811, 3.658, 6.342], [10.301, 9.935, 10.719], [3.482, 9.68, 11.532], [4.859, 0.7, 7.296], [0.031, 4.337, 9.206], [4.636, 5.669, 12.368], [10.061, 1.22, 14.624], [3.263, 0.778, 7.73], [5.827, 3.376, 9.24], [2.916, 4.556, 10.831], [3.914, 7.117, 8.776], [10.159, 9.804, 7.614], [9.216, 0.245, 13.624], [6.037, 6.415, 6.791], [4.265, 3.652, 8.757], [2.153, 5.108, 13.266], [8.158, 4.262, 13.094], [1.528, 3.746, 8.908], [5.671, 5.872, 11.115], [0.844, 1.93, 6.457], [7.196, 6.24, 7.95], [6.655, 10.052, 5.599], [10.175, 5.834, 5.47], [5.302, 8.845, 13.189], [0.131, 5.817, 9.909], [2.39, 1.992, 7.02], [1.263, 10.331, 10.196], [3.907, 9.654, 13.089], [7.415, 8.677, 5.993], [1.902, 1.531, 12.543], [9.763, 3.349, 10.234], [3.388, 0.656, 9.329], [9.21, 0.554, 8.126], [8.287, 7.394, 8.368], [3.396, 4.644, 12.364], [6.299, 2.237, 5.735], [8.869, 8.301, 5.349], [2.818, 9.836, 10.096], [10.222, 1.77, 7.656], [9.477, 6.361, 12.228], [4.123, 0.696, 13.593], [8.079, 5.859, 12.908], [7.6, 8.695, 7.635], [9.181, 0.158, 9.73], [2.43, 9.941, 7.26], [9.799, 6.912, 10.756], [10.599, 6.761, 15.033], [7.724, 9.145, 16.954], [5.883, 9.864, 18.992], [6.44, 8.875, 23.379], [6.757, 4.918, 16.948], [10.457, 8.838, 16.733], [2.942, 8.878, 23.381], [8.296, 6.44, 17.027], [3.991, 8.031, 18.191], [9.28, 9.914, 18.009], [2.658, 2.387, 19.681], [4.687, 6.472, 21.376], [1.289, 3.223, 17.568], [2.284, 0.624, 17.283], [4.685, 2.474, 22.953], [9.938, 6.436, 23.338], [1.188, 9.197, 21.568], [2.938, 3.623, 23.39], [7.829, 6.574, 14.347], [6.436, 1.181, 23.324], [5.016, 4.423, 17.894], [2.939, 10.312, 21.847], [1.181, 1.226, 21.368], [6.44, 10.312, 21.851], [4.684, 1.222, 21.367], [10.048, 5.236, 19.84], [9.94, 10.316, 21.854], [9.94, 8.88, 23.385], [8.012, 4.3, 18.43], [4.69, 9.195, 21.562], [8.189, 1.225, 21.371], [4.69, 7.728, 22.957], [1.176, 1.213, 19.078], [0.99, 1.998, 16.059], [1.186, 2.474, 22.958], [3.617, 6.087, 17.904], [6.433, 3.623, 23.38], [8.949, 7.747, 15.545], [8.513, 6.279, 19.063], [1.26, 5.223, 15.0], [8.191, 7.728, 22.958], [8.894, 9.33, 14.284], [6.437, 5.063, 21.857], [2.937, 5.064, 21.863], [3.864, 10.16, 18.1], [7.992, 1.068, 18.394], [1.189, 7.73, 22.963], [9.937, 1.184, 23.328], [2.672, 5.65, 16.262], [2.434, 9.84, 19.628], [6.379, 3.072, 20.09], [9.939, 5.066, 21.864], [8.192, 6.474, 21.376], [1.063, 8.094, 19.651], [10.268, 2.621, 19.66], [3.158, 4.878, 19.645], [8.189, 3.948, 21.57], [8.193, 9.197, 21.565], [1.714, 6.68, 18.582], [2.939, 6.435, 23.334], [10.302, 10.228, 19.75], [2.934, 1.181, 23.318], [1.188, 3.95, 21.576], [6.442, 6.432, 23.328], [8.252, 2.632, 19.56], [9.643, 7.968, 19.106], [4.684, 3.945, 21.565], [8.187, 2.477, 22.958], [9.936, 3.625, 23.39], [4.527, 3.097, 19.366], [6.57, 6.606, 19.076], [1.185, 6.477, 21.38], [7.242, 3.4, 15.841], [10.338, 0.954, 17.397], [1.465, 9.022, 15.394], [8.646, 3.028, 14.508], [5.472, 6.542, 16.485], [6.389, 0.563, 17.288], [5.313, 7.619, 14.754], [4.836, 1.546, 18.095], [6.135, 4.505, 10.371], [0.598, 2.537, 11.468], [6.048, 8.16, 17.894], [10.468, 3.709, 15.243], [2.797, 8.854, 13.963], [7.927, 1.285, 13.398], [2.574, 2.42, 14.937], [6.965, 1.65, 11.647], [9.917, 0.051, 12.17], [1.201, 4.173, 19.262]]}, "run_times": ["melt and quench of 2 cells with the learned potential PET-MAD, 64 runs (162 atoms): 2,800 to 8,957 s each on 4 vCPUs (AMD EPYC, Intel Xeon).", "r²SCAN relaxation, 122 runs (162 atoms): 133 to 1,452 s each on 16 vCPUs (AMD EPYC, Intel Xeon).", "HSE06 single point, 2 runs (162 atoms): 422 to 810 s each on 16 vCPUs (AMD EPYC, Intel Xeon)."]}